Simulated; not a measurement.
{"step": "SiH(CH3)3* → Si(CH3)3* + H*", "covered_by": "Me-amd*, 5 in the cell, or 3.1 a nm²", "abbreviations": {"Me-amd": "N,N'-dimethylacetamidinate, C4H9N2"}, "face": "Ru(0001)", "about": "Part of a network of reactions for the thermal atomic layer deposition of Ru on itself. The slab was cut from the crystal at rev-vdW-DF2's lattice (a = 2.711, c = 4.276 Å), and is 6.4 Å thick, with its lowest 50% of atoms held. In rev-vdW-DF2's tests of this slab with Cl, CO and an adatom, a finer k-mesh than the energies' moved an energy of adsorption by up to 0.01 eV (0.5%), a wider cell (where the site was the same) by 0.01 eV (0.6%), and more held layers by 0.07 eV (3.3%), where the percentages are of those energies' mean size.", "method": "Plane-wave PAW DFT in our DFT code. rev-vdW-DF2 made the structures and vibrations, from starts that learned potentials proposed, and r²SCAN+rVV10, optB88-vdW and RPBE are single points on those structures. optB88-vdW is close kin to rev-vdW-DF2, so their agreement shows little. RPBE has no dispersion, so it binds large fragments too weakly, to the slab and to each other. A star marks what is adsorbed. Energies are electronic, with no zero-point energy unless they say so. PET-MAD ran with D3 dispersion. The slab is Ru100, with its lowest 50 atoms held, in a cell of 1.59 nm² by 27.5 Å, with a dipole correction. Its k-mesh is 2×2 shifted for structures and 3×3 shifted for energies, which are extrapolated from a Gaussian smearing of 0.2 eV. Each energy had a search for lower electronic states. rev-vdW-DF2's also tested for a magnet, and the other methods have spin only where it found one. In a bond or a structure the slab's atoms are marked (s) and the layer's (l), and z is from the slab's highest atom under the layer alone. Atoms count as bonded within 1.22 times the sum of their covalent radii plus 0.1 Å, and hollows of different stacking aren't told apart. Wavenumbers are with the slab held still, so by the reduced mass the stretch of a bond to one of its atoms is too low, by up to about half where that atom is much the lighter. The layer is held still too, so the stretch of a heavy atom's bond to one of its light atoms can be several times too low. The layer's copies are spectators, and whatever the equation names is added to them. Every structure has that same count, which stay whole on the slab but are arranged anew, and its energy is taken against the layer alone, as its own search arranged it, which needn't be the lowest way. What is added can squeeze the spectators into the rest of a small cell, which can cost more than on a wide face at this coverage. Only a metal atom that is added, bare or in a complex, may bond to spectators, and not if one of its ligands is their like. Any other bond to one counts as another species, and so as another step. Whether such a layer would form, or last at a process's temperature, isn't tested here. Each reactant and product is at its lowest found, in a cell of its own with the whole layer. But SiH(CH3)3* was sought by landing the free molecule, so a lower form may lie behind a barrier. A path may pass through such a form, and the values still count from the given one.", "the_layer_alone_in_rev-vdW-DF2": {"copies_by_their_bonds": {"N to 1 Ru (×2)": 3, "N to 1 Ru; N to 2 Ru": 2}}, "search": "The learned potential PET-MAD began 18 scans and 40 guesses with the bonds half made, tried tops in 112 further arrangements of the spectators, and refined the lowest. DFT tried 3 of its lowest paths, and a lower one may exist. Moves between sites, of the spectators too, are taken to be faster than the step.", "known_errors": ["Against 15 barriers of small molecules on Ru, Rh, Ir and NiAl, derived from measurements (three are those of functionals that match molecular beams, one of them RPBE), the mean absolute error was 0.41 eV (46% of the mean size) in rev-vdW-DF2, 0.50 (55%) in r²SCAN+rVV10, 0.35 (39%) in optB88-vdW and 0.16 (18%) in RPBE. On average rev-vdW-DF2 put the 7 from the gas 0.56 eV (77%) too low, the 5 splittings on the surface 0.29 eV (31%) too low and the 3 recombinations 0.28 eV (22%) too high. In rev-vdW-DF2, 29 differences between them of over 0.2 eV (0.87 on average) were 58% off, and 86% had the right sign. So rev-vdW-DF2 missed our pass mark (0.2 eV and 25%, with differences under 50% off and 85% right in sign). RPBE met it. Trends between faces are barely tested. No measured case had a halogen, a precursor or a large ligand, or was on Mo or a silicide.", "That check is of clean faces. Among spectators only two values were checked, water's binding among O on Ru and CO's barrier to burning among O on Rh (with 0.44 of a layer, against the measured 0.5), and the mean absolute error was 0.18 eV (20% of the mean size) in rev-vdW-DF2, 0.33 (37%) in r²SCAN+rVV10, 0.18 (21%) in optB88-vdW and 0.27 (30%) in RPBE. These are too few for a pass.", "A lower arrangement may exist. A fragment that is no step's reactant has seldom had such a start.", "Of 161 random states and tops on covered faces, a search twice as long from another seed found one lower by over 0.1 eV for 29 (18%), by 1.12 eV at most, and only a higher one for 25. It found one for 1 of the 2 that had none.", "In 14 random cases with no spin in the narrower cells, VASP's r²SCAN+rVV10 gave the saddles' heights over their two ends within 0.008 eV of this program's on average (1.0% of their mean size), and 0.04 eV at worst."], "outcome": "The top is a saddle that was converged on DFT's forces, with a negative curvature along its mode. DFT relaxations from its two sides gave the structures before and after it. Those could stop at 0.05 eV/Å, so either may be a shelf and no true minimum.", "top_above_the_reactants_eV": {"covered": {"rev-vdW-DF2": 1.14, "r²SCAN+rVV10": 0.9, "optB88-vdW": 1.22, "RPBE": 2.89, "range": "1.99 eV, 129% of their mean size (0.32 eV without RPBE)"}, "clean": {"rev-vdW-DF2": 0.14, "r²SCAN+rVV10": 0.17, "optB88-vdW": 0.13, "RPBE": 0.0}}, "top_above_the_free_molecule_eV": {"covered": {"rev-vdW-DF2": 0.75, "r²SCAN+rVV10": 0.48, "optB88-vdW": 0.67, "RPBE": 3.14, "range": "2.66 eV, 211% of their mean size (0.27 eV without RPBE)", "signs": "agree"}, "clean": {"rev-vdW-DF2": -0.29, "r²SCAN+rVV10": -0.41, "optB88-vdW": -0.38, "RPBE": 0.35}}, "rise_of_the_top_from_the_clean_face_eV": {"rev-vdW-DF2": 1.04, "r²SCAN+rVV10": 0.89, "optB88-vdW": 1.05, "RPBE": 2.79, "range": "1.90 eV, 132% of their mean size (0.16 eV without RPBE)", "signs": "agree"}, "rates": {"about": "By transition-state theory, at kT/h over the highest in free energy of the top and the two sides, with no tunnelling, diffusion or count of equivalent paths. Where two fragments meet, a constant is per site, and is to be multiplied by both coverages. The adsorbate's atoms vibrate harmonically on a rigid slab, with imaginary modes and those under 50 cm⁻¹ raised to that, which understates the entropy of what is loosely bound. They leave out the layer's own vibrations and the entropy of its arrangements. The products apart have no energy here, so no rise to them is counted.", "°C": [200, 300, 400], "forward": {"rev-vdW-DF2_zero_point_change_to_the_top_eV": 0.02, "rev-vdW-DF2_prefactor_over_the_top_at_300_°C_per_s": "9.4e+09", "log10_rate_constant_per_s": {"rev-vdW-DF2": [-2.3, -0.2, 1.2], "r²SCAN+rVV10": [0.2, 1.9, 3.0], "optB88-vdW": [-3.2, -0.9, 0.6], "RPBE": [-21.0, -15.6, -11.9], "range": [21.2, 17.5, 14.9], "range_without_RPBE": [3.4, 2.8, 2.4]}}, "from_the_gas": {"about": "Of an ideal gas that is trapped at every collision, and then either leaves or takes this step, on 15 sites a nm². It assumes a free way to where the path begins, which may be a ready hole in the layer, so the real chance may be orders of magnitude lower.", "collisions_per_site_and_s_at_10_Pa": [9400.0, 8500.0, 7900.0], "log10_chance_per_collision_if_the_way_in_is_free": {"rev-vdW-DF2": [-14.5, -12.9, -11.8], "r²SCAN+rVV10": [-11.6, -10.6, -9.8], "optB88-vdW": [-13.6, -12.2, -11.1], "RPBE": [-39.9, -33.9, -29.7], "range": [28.3, 23.3, 19.9], "range_without_RPBE": [2.9, 2.3, 2.0]}}}, "in_rev-vdW-DF2": {"apart": {"SiH(CH3)3*": "it lies clear of the slab", "H*": "H to 3 Ru"}, "along_the_path": {"before": {"eV_against_the_top_on_the_structures_mesh": -0.78, "parting_Si5–H6_Å": 1.5, "bonded": "it lies clear of the slab"}, "top": {"eV_against_the_top_on_the_structures_mesh": 0.0, "parting_Si5–H6_Å": 1.69, "bonded": "Si to 1 Ru; H to 1 Ru"}, "after": {"eV_against_the_top_on_the_structures_mesh": -0.31, "parting_Si5–H6_Å": 2.48, "bonded": "Si to 1 Ru; H to 3 Ru"}}, "at_the_top": {"bonds_to_the_slab_Å": {"Si5–Ru(s)": [2.87], "H6–Ru(s)": [1.75]}, "own_bonds_Å": {"C1–Si5": 1.89, "Si5–H6": 1.69, "Si5–C7": 1.92, "Si5–C11": 1.88}, "bader_charge_e": -0.11, "bader_charges_e": {"C1": -0.68, "Si5": 2.47, "C7": -0.63, "C11": -0.69}, "work_function_eV": {"the_layer_alone": 2.63, "with_it": 2.71}, "wavenumbers_cm-1": "125i 88 127 128 162 170 237 265 276 308 336 347 380 601 642 682 724 729 773 803 828 841 939 1207 1213 1228 1395 1402 1417 1422 1432 1448 1496 2920 2934 2937 2999 3006 3021 3053 3097 3127", "to_the_nearest_spectators_Å": ["H13–H(l) 1.87", "H9–H(l) 2.05", "C7–H(l) 2.40"], "structure_Å": "C1 0.00 0.00 3.64; H2 0.32 0.67 4.46; H3 -0.50 0.58 2.86; H4 -0.71 -0.72 4.07; Si5 1.52 -0.96 3.05; H6 1.73 -1.87 1.66; C7 1.44 -2.32 4.40; H8 1.55 -1.72 5.33; H9 2.27 -3.04 4.39; H10 0.49 -2.86 4.48; C11 3.10 -0.13 3.67; H12 2.84 0.69 4.36; H13 3.71 0.25 2.87; H14 3.68 -0.88 4.24; Ru(s) 1.54 -0.94 0.19; H(l) 3.35 2.00 2.31; H(l) 2.85 -4.78 3.48; H(l) 1.16 -4.03 2.75"}}, "notes": ["Some of the clean face's values are from a cell of another width.", "On the clean face, the saddle's mode hardly changes the reacting Si–H distance, so it's mainly another motion, such as a turn, a slide or an approach to the slab.", "In RPBE the reactant lies above the free molecule at this structure, so barriers and rates from that state mean little there."], "doubts": ["Some of these results are doubtful; see the notes after them."], "notes_on_the_results": {"doubts": ["On PET-MAD 32 of 112 starts of SiH(CH3)3* on the clean face broke up, so it may split as it lands. Its state is only the lowest that stayed whole."]}, "run_times": ["a search for a fragment's layers with the learned potential PET-MAD (220 atoms): 5,787 s on 16 vCPUs (AMD EPYC).", "anneals by molecular dynamics, and relaxations with a learned potential, and not DFT (175 atoms): 136 s on one shared H100.", "relaxations with a learned potential, and not DFT (175 atoms): 3 s on one shared H100.", "rev-vdW-DF2 relaxation of a slab in our DFT code, 4 runs (175 atoms): 212 to 501 s each on 16 vCPUs (AMD EPYC).", "rev-vdW-DF2 single point on a slab in our DFT code, with a search for lower electronic states, 2 runs (175 atoms): 83 to 777 s each on 16 vCPUs (AMD EPYC).", "a search for a fragment's poses with the learned potential PET-MAD (114 atoms): 899 s on 16 vCPUs (Intel Xeon).", "a search for a step's saddles with the learned potential PET-MAD, 2 runs (114 to 189 atoms): 1,683 to 5,443 s each on 16 vCPUs (AMD EPYC).", "a search for a fragment's poses among spectators with the learned potential PET-MAD (189 atoms): 1,227 s on 16 vCPUs (AMD EPYC).", "rev-vdW-DF2 search for a saddle and its ends in our DFT code, with the learned potential PET-MAD choosing the steps (189 atoms): 5,927 s on 16 vCPUs (Intel Xeon).", "a run of our DFT code that needed more memory, 2 runs (175 to 189 atoms): 310 to 581 s each on 16 vCPUs (AMD EPYC, Intel Xeon).", "rev-vdW-DF2 single point on a slab in our DFT code, with a search for lower electronic states, 2 runs (175 to 189 atoms): 505 to 1,927 s each on 32 vCPUs (AMD EPYC, Intel Xeon).", "r²SCAN+rVV10 single point on a slab in our DFT code, with a search for lower electronic states, 2 runs (175 to 189 atoms): 411 to 572 s each on 16 vCPUs (AMD EPYC).", "optB88-vdW single point on a slab in our DFT code, with a search for lower electronic states, 2 runs (175 to 189 atoms): 197 to 294 s each on 16 vCPUs (AMD EPYC, Intel Xeon).", "RPBE single point on a slab in our DFT code, with a search for lower electronic states, 2 runs (175 to 189 atoms): 153 to 417 s each on 16 vCPUs (AMD EPYC, Intel Xeon).", "rev-vdW-DF2 force constants of an adsorbate by finite differences in our DFT code, 3 runs (189 atoms): 1,343 to 2,290 s each on 16 vCPUs (AMD EPYC, Intel Xeon)."]}